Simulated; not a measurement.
{"material": "Im-3m W(100) on I4/mcm TiSb₂(101)", "family": "joints between two conductors", "design": {"substrate": "TiSb2", "film": "W", "fit": 1}, "method": "One abrupt interface between two stoichiometric slabs in vacuum, at 0 K, with the film strained to the substrate. Each crystal was relaxed beforehand in r²SCAN+rVV10 in VASP. The learned potential PET-MAD ranked its faces and endings, and with D3 chose the arrangement, and but for a ferromagnet set the film's thinning and inner displacements and each slab's far face, which DFT holds as they are. r²SCAN+rVV10 in our DFT code (PAW, 480 eV, dipole correction) relaxed up to 6 Å on each side of the interface, and the same atoms of each slab alone, for up to three pairs of endings. The values are those of the pair with the highest work of separation less what its two cuts cost in the potential.", "check_against_measurements": {"summary": "The works were compared with published values for 30 pairs. The 6 pairs of solid elements, whose values rest on estimated surface energies, were 0.27 J/m² off (root mean square), but the 24 of a metal on a carbide, nitride or boride, mostly measured as liquid drops and then raised by 28% (the median by which the solid metals' calculated surface energies exceed their liquids' measured surface tensions), were 1.3 J/m² too high on average, and their differences hardly beat predicting none (1.15 against 1.26 J/m²). The work functions of 41 faces, nearly all of elements, were 0.31 eV off, and 0.11 eV too low on average. Works between other compounds, and the distance, are unchecked. About a fifth of the library was added after this comparison: most of its magnets, ordered alloys and semimetals, every crystal of over 24 atoms, and those with Pr, Nd or a noble gas.", "properties": {"work of separation": {"bar": "missed, with an error in a change of 1.18 J/m², against a bar of 0.45 and 1.44 for predicting no change", "least_change_taken_as_resolved": "1.45 J/m²"}, "contact potential": {"bar": "missed, with an error in a change of 0.41 eV, against a bar of 0.30 and 0.82 for predicting no change", "least_change_taken_as_resolved": "0.45 eV"}}}, "warnings": ["Nothing tests whether the two crystals would react, or whether this interface could be grown. Other faces, endings or oxygen contents can give very different values."], "caution": "Some of these results are doubtful; see the notes after them.", "substrate": {"formula": "TiSb2", "space_group": "I4/mcm", "lattice_lengths_A": [6.677, 6.677, 5.785], "face": "(101)", "cells_in_the_ending": 1, "outer_planes_before_relaxing": "Sb, Ti at 0.4 Å, Sb at 0.9 Å, Sb at 2.2 Å", "bare_work_function_eV": 4.33}, "film": {"formula": "W", "space_group": "Im-3m", "lattice_lengths_A": [3.159, 3.159, 3.159], "face": "(100)", "cells_in_the_ending": 1, "outer_planes_before_relaxing": "W, W at 1.6 Å", "bare_work_function_eV": 4.48}, "fit": "12 cells of W(100) on 4 of TiSb₂(101), with [011] along [10-1], in 118.0 Å² and 168 atoms; the film is strained by −0.4% and −1.1% in the plane and +0.6% along its normal", "values": {"work_of_separation_J_per_m2": 3.91, "shortest_distance_across_A": 2.65, "contact_potential_eV": 0.14}, "standard_errors": {}, "definitions": {"work_of_separation_J_per_m2": "The energy to part the interface into two relaxed slabs, with the film still strained.", "shortest_distance_across_A": "The shortest distance between an atom of the substrate and one of the film.", "contact_potential_eV": "The film's work function less the substrate's, on the bare faces that join."}, "search": ["the learned potential PET-MAD, with D3's dispersion, relaxed 32 placings, and has a work of separation of 4.07 J/m² for this one", "TiSb₂ ends, before relaxing and in one cell of its face, in Sb, Ti at 0.4 Å, Sb at 0.9 Å, Sb at 2.2 Å"], "other_endings": [], "bonding": "shortest distance across 2.65 Å (W–Ti, the film's atom first); contacts within 1.17 times their covalent radii and 0.7 Å of both atoms' shortest: W–Ti 17.0 per nm² at 2.65–3.25 Å, W–Sb 29.7 per nm² at 2.66–3.49 Å", "structure": {"cell_A": [[7.048, 5.327, 0.0], [-8.053, 10.654, 0.0], [0.0, 0.0, 38.4]], "symbols": "Sb Ti Sb Sb Ti Sb Sb Ti Sb Sb Ti Sb Sb Ti Sb Sb Ti Sb Sb Ti Sb Sb Ti Sb Sb Ti Sb Sb Ti Sb Sb Ti Sb Sb Ti Sb Sb Ti Sb Sb Ti Sb Sb Ti Sb Sb Ti Sb Sb Ti Sb Sb Ti Sb Sb Ti Sb Sb Ti Sb Sb Ti Sb Sb Ti Sb Sb Ti Sb Sb Ti Sb W W W W W W W W W W W W W W W W W W W W W W W W W W W W W W W W W W W W W W W W W W W W W W W W W W W W W W W W W W W W W W W W W W W W W W W W W W W W W W W W W W W W W W W W W W W W W W W W", "substrate_atoms": 72, "positions_from_the_learned_potential_A": [[0.06, 5.63, 6.92], [-2.78, 6.15, 7.42], [-1.42, 8.7, 7.57], [1.23, 8.11, 8.88], [2.79, 10.5, 9.53], [-1.49, 5.93, 9.93], [-1.5, 8.5, 11.23], [1.26, 9.31, 11.65], [1.3, 6.44, 12.09], [-1.79, 5.74, 13.42], [-0.33, 8.16, 13.8], [2.42, 9.0, 14.41], [1.09, 6.39, 15.62], [-1.77, 7.09, 16.18], [-0.25, 9.44, 16.32], [2.54, 8.17, 18.58], [-3.78, 5.91, 18.83], [-0.8, 5.91, 18.77], [1.57, 10.96, 6.92], [-1.27, 11.47, 7.42], [0.09, 14.03, 7.57], [-4.31, 8.11, 8.88], [-2.75, 10.5, 9.53], [0.02, 11.26, 9.93], [0.01, 13.83, 11.23], [-4.27, 9.31, 11.65], [-4.24, 6.44, 12.09], [-0.28, 11.07, 13.42], [-5.8, 8.15, 13.85], [-3.08, 9.01, 14.48], [-4.54, 6.29, 15.77], [-0.24, 12.35, 16.06], [-5.89, 9.48, 16.28], [-3.36, 8.91, 18.59], [-2.92, 11.95, 18.88], [0.12, 11.61, 18.75], [-3.96, 10.96, 6.92], [-6.81, 11.47, 7.42], [2.61, 3.37, 7.57], [-2.8, 13.44, 8.88], [6.82, 5.17, 9.53], [-5.52, 11.26, 9.93], [2.53, 3.17, 11.23], [-2.76, 14.64, 11.65], [-2.73, 11.76, 12.09], [-5.82, 11.07, 13.42], [-4.25, 13.5, 13.83], [-1.52, 14.32, 14.32], [-3.02, 11.62, 15.81], [-5.79, 12.34, 15.96], [3.9, 4.27, 16.32], [5.56, 4.3, 18.77], [-6.49, 9.26, 18.92], [-5.84, 12.24, 18.75], [5.6, 5.63, 6.92], [2.75, 6.15, 7.42], [4.12, 8.7, 7.57], [-0.28, 2.78, 8.88], [1.28, 5.17, 9.53], [4.05, 5.93, 9.93], [4.04, 8.5, 11.23], [-0.25, 3.99, 11.65], [-0.21, 1.11, 12.09], [3.74, 5.74, 13.42], [-1.78, 2.82, 13.76], [1.07, 3.72, 14.13], [-0.49, 0.96, 15.55], [3.85, 7.12, 16.13], [-1.82, 4.26, 16.14], [0.82, 3.71, 17.19], [2.48, 5.18, 18.84], [-1.3, 2.26, 18.77], [-3.8, 5.86, 31.48], [-2.04, 7.19, 30.06], [-3.81, 5.86, 28.41], [-2.05, 7.19, 26.85], [-3.8, 5.85, 25.25], [-2.04, 7.18, 23.71], [-3.81, 5.86, 22.07], [-2.46, 4.13, 20.47], [-3.38, 8.97, 31.48], [-1.62, 10.3, 30.06], [-3.39, 8.97, 28.41], [-1.63, 10.3, 26.85], [-3.39, 8.96, 25.27], [-1.62, 10.3, 23.71], [-3.39, 8.96, 22.17], [-2.11, 7.31, 20.63], [-0.28, 8.52, 31.48], [1.48, 9.86, 30.06], [-0.28, 8.52, 28.41], [1.48, 9.86, 26.85], [-0.28, 8.52, 25.25], [1.49, 9.85, 23.69], [-0.27, 8.54, 22.08], [1.08, 6.8, 20.56], [0.14, 11.63, 31.48], [-5.15, 7.64, 30.06], [0.14, 11.63, 28.41], [-5.15, 7.64, 26.85], [0.14, 11.63, 25.26], [-5.15, 7.63, 23.7], [0.14, 11.62, 22.13], [1.48, 9.89, 20.53], [-6.49, 9.41, 31.48], [-4.73, 10.74, 30.06], [-6.49, 9.41, 28.41], [-4.73, 10.74, 26.85], [-6.5, 9.41, 25.26], [-4.74, 10.74, 23.7], [-6.5, 9.4, 22.08], [-5.14, 7.62, 20.55], [1.99, 1.86, 31.48], [3.74, 3.2, 30.06], [1.98, 1.86, 28.41], [3.74, 3.2, 26.85], [1.97, 1.87, 25.24], [3.73, 3.2, 23.67], [1.96, 1.85, 22.06], [-4.67, 10.65, 20.59], [-2.96, 12.07, 31.48], [-1.2, 13.41, 30.06], [-2.97, 12.07, 28.41], [-1.21, 13.41, 26.85], [-2.97, 12.08, 25.26], [-1.21, 13.41, 23.7], [-2.97, 12.05, 22.09], [-1.62, 10.26, 20.55], [5.51, 4.53, 31.48], [0.22, 0.53, 30.06], [5.5, 4.53, 28.41], [0.22, 0.53, 26.85], [5.5, 4.53, 25.24], [0.21, 0.54, 23.66], [5.5, 4.52, 22.08], [-1.2, 13.34, 20.6], [-1.12, 2.31, 31.48], [0.64, 3.64, 30.06], [-1.12, 2.31, 28.41], [0.64, 3.64, 26.85], [-1.12, 2.31, 25.23], [0.63, 3.64, 23.63], [-1.11, 2.32, 22.0], [0.22, 0.53, 20.48], [-0.7, 5.42, 31.48], [1.06, 6.75, 30.06], [-0.7, 5.42, 28.41], [1.06, 6.75, 26.85], [-0.7, 5.41, 25.24], [1.07, 6.74, 23.67], [-0.7, 5.42, 22.05], [0.65, 3.67, 20.32], [2.41, 4.97, 31.48], [4.16, 6.3, 30.06], [2.4, 4.97, 28.41], [4.16, 6.3, 26.85], [2.4, 4.97, 25.23], [4.16, 6.3, 23.66], [2.38, 4.96, 22.03], [3.73, 3.16, 20.54], [2.83, 8.08, 31.48], [-2.46, 4.08, 30.06], [2.82, 8.08, 28.41], [-2.47, 4.08, 26.85], [2.83, 8.07, 25.24], [-2.46, 4.08, 23.65], [2.84, 8.09, 22.08], [4.14, 6.28, 20.52]], "relaxed_positions_A": [[0.06, 5.63, 6.92], [-2.78, 6.15, 7.42], [-1.42, 8.7, 7.57], [1.23, 8.11, 8.88], [2.79, 10.5, 9.53], [-1.49, 5.93, 9.93], [-1.5, 8.5, 11.23], [1.26, 9.31, 11.65], [1.3, 6.44, 12.09], [-1.79, 5.74, 13.42], [-0.32, 8.19, 13.77], [2.42, 9.04, 14.41], [1.07, 6.43, 15.65], [-1.71, 7.11, 16.12], [-0.2, 9.38, 16.38], [2.53, 8.16, 18.64], [-3.82, 5.91, 18.88], [-0.82, 5.83, 18.88], [1.57, 10.96, 6.92], [-1.27, 11.47, 7.42], [0.09, 14.03, 7.57], [-4.31, 8.11, 8.88], [-2.75, 10.5, 9.53], [0.02, 11.26, 9.93], [0.01, 13.83, 11.23], [-4.27, 9.31, 11.65], [-4.24, 6.44, 12.09], [-0.28, 11.07, 13.42], [-5.79, 8.18, 13.83], [-3.06, 9.05, 14.45], [-4.51, 6.33, 15.8], [-0.18, 12.32, 16.06], [-5.89, 9.45, 16.32], [-3.38, 8.92, 18.66], [-2.94, 11.95, 18.95], [0.11, 11.62, 18.81], [-3.96, 10.96, 6.92], [-6.81, 11.47, 7.42], [2.61, 3.37, 7.57], [-2.8, 13.44, 8.88], [6.82, 5.17, 9.53], [-5.52, 11.26, 9.93], [2.53, 3.17, 11.23], [-2.76, 14.64, 11.65], [-2.73, 11.76, 12.09], [-5.82, 11.07, 13.42], [-4.23, 13.53, 13.84], [-1.5, 14.33, 14.33], [-3.0, 11.64, 15.86], [-5.76, 12.37, 15.97], [3.91, 4.34, 16.35], [5.54, 4.28, 18.81], [-6.48, 9.28, 18.98], [-5.86, 12.26, 18.81], [5.6, 5.63, 6.92], [2.75, 6.15, 7.42], [4.12, 8.7, 7.57], [-0.28, 2.78, 8.88], [1.28, 5.17, 9.53], [4.05, 5.93, 9.93], [4.04, 8.5, 11.23], [-0.25, 3.99, 11.65], [-0.21, 1.11, 12.09], [3.74, 5.74, 13.42], [-1.76, 2.85, 13.76], [1.09, 3.75, 14.15], [-0.46, 1.0, 15.52], [3.85, 7.14, 16.12], [-1.83, 4.29, 16.18], [0.8, 3.71, 17.2], [2.48, 5.11, 18.87], [-1.3, 2.24, 18.8], [-3.81, 5.84, 31.53], [-2.06, 7.17, 30.11], [-3.82, 5.84, 28.46], [-2.06, 7.17, 26.9], [-3.82, 5.84, 25.31], [-2.05, 7.16, 23.75], [-3.82, 5.84, 22.13], [-2.48, 4.09, 20.53], [-3.39, 8.95, 31.53], [-1.64, 10.28, 30.11], [-3.4, 8.95, 28.46], [-1.64, 10.28, 26.9], [-3.4, 8.95, 25.32], [-1.64, 10.28, 23.76], [-3.4, 8.96, 22.21], [-2.14, 7.28, 20.67], [-0.29, 8.5, 31.53], [1.47, 9.84, 30.11], [-0.3, 8.5, 28.46], [1.46, 9.84, 26.9], [-0.29, 8.5, 25.31], [1.47, 9.83, 23.74], [-0.28, 8.51, 22.15], [1.08, 6.77, 20.62], [0.13, 11.61, 31.53], [-5.16, 7.62, 30.11], [0.12, 11.61, 28.46], [-5.16, 7.62, 26.9], [0.12, 11.61, 25.31], [-5.17, 7.61, 23.76], [0.12, 11.6, 22.16], [1.45, 9.87, 20.58], [-6.5, 9.39, 31.53], [-4.74, 10.72, 30.11], [-6.51, 9.39, 28.46], [-4.74, 10.72, 26.9], [-6.51, 9.4, 25.31], [-4.75, 10.72, 23.75], [-6.51, 9.38, 22.15], [-5.15, 7.62, 20.61], [1.97, 1.85, 31.53], [3.73, 3.18, 30.11], [1.97, 1.85, 28.46], [3.73, 3.18, 26.9], [1.96, 1.85, 25.29], [3.72, 3.17, 23.73], [1.96, 1.84, 22.1], [-4.69, 10.64, 20.65], [-2.98, 12.06, 31.53], [-1.22, 13.39, 30.11], [-2.98, 12.06, 28.46], [-1.22, 13.39, 26.9], [-2.99, 12.06, 25.31], [-1.22, 13.39, 23.75], [-2.98, 12.04, 22.15], [-1.62, 10.22, 20.59], [5.5, 4.51, 31.53], [0.21, 0.51, 30.11], [5.49, 4.51, 28.46], [0.21, 0.51, 26.9], [5.49, 4.52, 25.29], [0.2, 0.52, 23.72], [5.49, 4.5, 22.12], [-1.2, 13.34, 20.65], [-1.13, 2.29, 31.53], [0.63, 3.62, 30.11], [-1.14, 2.29, 28.46], [0.62, 3.62, 26.9], [-1.14, 2.29, 25.28], [0.62, 3.62, 23.7], [-1.12, 2.29, 22.06], [0.21, 0.49, 20.53], [-0.71, 5.4, 31.53], [1.05, 6.73, 30.11], [-0.72, 5.4, 28.46], [1.04, 6.73, 26.9], [-0.71, 5.39, 25.28], [1.05, 6.72, 23.73], [-0.72, 5.4, 22.08], [0.63, 3.61, 20.42], [2.39, 4.95, 31.53], [4.15, 6.29, 30.11], [2.39, 4.95, 28.46], [4.15, 6.28, 26.9], [2.39, 4.95, 25.29], [4.15, 6.28, 23.72], [2.37, 4.95, 22.08], [3.73, 3.15, 20.6], [2.81, 8.06, 31.53], [-2.48, 4.07, 30.11], [2.81, 8.06, 28.46], [-2.48, 4.07, 26.9], [2.81, 8.06, 25.29], [-2.47, 4.06, 23.72], [2.82, 8.08, 22.12], [4.14, 6.26, 20.58]], "largest_force_eV_per_A": 0.05}, "notes_on_the_results": {"known_limit": "The crystals have begun to react or mix, which the values include, where atoms have lost at least half of their shortest bonds to their own crystal and are bonded to the other: 1 Sb of TiSb₂ (from Ti to W).", "warnings": ["The interface has rearranged, moving an atom of Ti in TiSb₂ by 2.2 Å. The work includes that, and another search could end elsewhere."]}, "run_times": ["structure search with the learned potential PET-MAD and D3 (168 atoms): 298 s on 16 vCPUs (AMD EPYC).", "r²SCAN+rVV10 relaxation of a slab in our DFT code, 3 runs (72 to 168 atoms): 54 to 617 s each on 16 vCPUs (AMD EPYC, Intel Xeon).", "r²SCAN+rVV10 single point of a slab in our DFT code (168 atoms): 314 s on 60 vCPUs (AMD EPYC).", "r²SCAN+rVV10 single point of a slab in our DFT code, 2 runs (72 to 96 atoms): 90 to 203 s each on 16 vCPUs (AMD EPYC)."]}